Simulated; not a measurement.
{"formula": "RbCaBrCl2", "space_group": "P4mm", "property": "effective masses", "method": {"name": "r²SCAN+rVV10 without spin–orbit coupling or phonons, as the bare bands' conductivity masses, averaged over each edge's carriers at 300 K", "program": "The DFT code and BoltzTraP2 26.3.1", "known_error": "In our tests against HSE06 with spin–orbit coupling, r²SCAN's mean masses were 8% off for the electrons of 12 semiconductors and 13% off for the holes of nine, which were mostly too light."}, "notes": ["A carrier's mass is the harmonic mean over directions.", "The distance to the next band is the least at one k-point, among the states within 0.1 eV of the edge.", "Spin–orbit coupling splits a degenerate valence top, and can make the holes' density-of-states mass lighter.", "The remaining notes are on the crystal's structure and ground state.", "The gap of a halide in r²SCAN+rVV10 is typically 25 to 35% too narrow, by our tests."], "structure": {"cell": {"a": 5.326, "c": 5.692}, "sites": [["Rb", "1a", 0, 0, 0], ["Ca", "1b", 0.5, 0.5, 0.44], ["Br", "1b", 0.5, 0.5, 0.9363], ["Cl", "2c", 0.5, 0, 0.4207]], "relaxed_in": "r²SCAN+rVV10", "starting_structure": "a calculated one, made by putting other elements into a structure from the Materials Project or the Crystallography Open Database and relaxing it with the learned potential PET-OMat"}, "values": {"electron_mass_mₑ": 0.42, "electron_density_of_states_mass_mₑ": 0.41, "effective_density_of_conduction_states_at_300_K_per_cm3": 6.7e+18, "conduction_bottom_at": "Γ", "distance_to_the_next_conduction_band_eV": 0.47, "hole_mass_mₑ": 2.1, "hole_masses_by_direction_mₑ": {"in the ab plane": 3.7, "along c": 1.1}, "hole_density_of_states_mass_mₑ": 6.2, "effective_density_of_valence_states_at_300_K_per_cm3": 3.9e+20, "valence_top_at": "A", "distance_to_the_next_valence_band_eV": 0.0}, "ground_state": {"method": "r²SCAN+rVV10", "program": "dft", "energy_above_hull_meV_per_atom": 28, "magnetic_order": "none"}, "notes_on_the_results": {"notes": ["Two bands meet at the valence top, to within 5 meV."]}, "run_times": {"this_property": ["r²SCAN+rVV10 single point with band energies, 2 runs (5 atoms, 54 k-points): 7 s (bands at 45 k-points) and 8 s (bands at 19 k-points) on 4 vCPUs.", "r²SCAN+rVV10 single point with band energies, 4 runs (5 atoms, 54 k-points): from 6 s (bands at 245 k-points) to 17 s (bands at 227 k-points) on 16 vCPUs (Intel Xeon), summing to 44 s.", "BoltzTraP2, band interpolation and Boltzmann transport (5 atoms, 4 bands, 496 irreducible k-points): 14 s on 4 vCPUs (Intel Xeon).", "Together these used 14 vCPU-minutes."]}}